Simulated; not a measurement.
{"formula": "Fr2TlAuCl6", "space_group": "Fm-3m", "property": "Mössbauer parameters", "of": {"nucleus": "197Au"}, "method": {"name": "r²SCAN+rVV10", "program": "dft", "known_error": "In our tests on ten salts, and no alloy, its splittings missed the measured ones by 0.4 mm/s on average, and by as much where they were small."}, "notes": ["The parameters are for atoms at rest. They are calculated with harder PAW data than usual. Velocities are for the γ ray of 77.3 keV.", "The line was fitted to shifts from −1.47 to +2.45 mm/s, so one outside that range may be further off.", "The values leave out spin–orbit coupling.", "The remaining notes are on the crystal's structure and ground state.", "Nearly all the compounds of Fr from which the hull is built are copies of like elements' compounds, so a missing competing phase is likelier than usual."], "caution": "The crystal's structure or ground state is in some doubt; see the notes after the results.", "structure": {"cell": {"a": 10.574}, "sites": [["Fr", "8c", 0.25, 0.25, 0.25], ["Tl", "4a", 0, 0, 0], ["Au", "4b", 0.5, 0.5, 0.5], ["Cl", "24e", 0.2549, 0, 0]], "relaxed_in": "r²SCAN+rVV10", "starting_structure": "a guess, made by putting other elements into another crystal's structure, with its cell estimated from like compounds, by learned potentials and a fit to DFT's volumes"}, "values": {"sites": {"Au": {"isomer_shift_mm_per_s": null, "quadrupole_splitting_mm_per_s": 0}}}, "ground_state": {"method": "r²SCAN+rVV10", "program": "dft", "energy_above_hull_meV_per_atom": 49, "magnetic_order": "none"}, "notes_on_the_results": {"notes": ["At Au the isomer shift comes out as −4.72 mm/s.", "By Löwdin's projections, Au's d orbitals hold 9.59 electrons. These counts move charge from anions to cations, so they compare only between sites with like neighbours, and to about 0.03 electron.", "The isomer shift is against a source in Pt, from the density at the nucleus by a straight line that is fitted to the measured shifts of 12 sites. It misses those by nearly a fifth of their range, so the shift isn't given as a value.", "The remaining notes are on the crystal's structure and ground state.", "In our runs, under 1% of the halogen-rich crystals that began from a measured structure were metals without moments. So the real crystal may distort, split its valences or take moments, and have a gap, though HSE06 seldom opened one in such a metal's own structure."]}, "run_times": {"this_property": ["r²SCAN+rVV10 single point with electric field gradients (10 atoms, 11×11×11 k-mesh, 800 eV cutoff): 39 s on 16 vCPUs (Intel Xeon).", "r²SCAN+rVV10 single point with electric field gradients (10 atoms, 9×9×9 k-mesh, 800 eV cutoff): 82 s on 4 vCPUs (Intel Xeon).", "r²SCAN+rVV10 single point (10 atoms, 7×7×7 k-mesh): 40 s on 4 vCPUs (Intel Xeon).", "Together these used 19 vCPU-minutes."]}}